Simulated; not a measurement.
{"formula": "NdSm3Cu2O8", "space_group": "P4mm", "property": "band gap", "method": {"name": "HSE06, without phonons or spin–orbit coupling", "program": "our DFT code", "known_error": "In our tests on nine magnetic oxides of copper, HSE06's gap was always wider than the measured one, by 1.4 eV on average."}, "notes": ["Whether the gap is direct is judged in the zone of the magnetic cell, which is twice as large as the crystal's primitive cell and folds its bands.", "Real 4f levels can lie within the gap, and absorb light below it.", "The remaining notes are on the crystal's structure and ground state.", "Nd and Sm are calculated as trivalent, with their 4f electrons held in the core, so those moments and levels are left out. Their PAW files are pslibrary's, regenerated with an added f projector that was set by agreement with VASP.", "Sm's empty 4f level may really lie below the conduction band, and narrow the gap.", "r²SCAN can choose the wrong magnetic order, or give one to a crystal that really has none."], "values": {"band_gap_eV": 2.36, "gap_type": "indirect", "least_direct_gap_eV": 2.88, "sizes_of_the_largest_moments_within_atomic_spheres_μB": {"Cu": 0.66}}, "structure": {"cell": {"a": 3.916, "c": 12.07}, "sites": [["Nd", "1a", 0, 0, 0], ["Sm", "1a", 0, 0, 0.3004], ["Sm", "1b", 0.5, 0.5, 0.4996], ["Sm", "1b", 0.5, 0.5, 0.7969], ["Cu", "1a", 0, 0, 0.6482], ["Cu", "1b", 0.5, 0.5, 0.1526], ["O", "2c", 0.5, 0, 0.152], ["O", "2c", 0.5, 0, 0.3999], ["O", "2c", 0.5, 0, 0.6481], ["O", "2c", 0.5, 0, 0.8963]], "relaxed_in": "r²SCAN", "starting_structure": "a guess, made by putting other elements into another crystal's structure, and relaxing or resizing it with learned potentials"}, "ground_state": {"method": "r²SCAN", "program": "our DFT code", "energy_above_hull_meV_per_atom": 1, "band_gap_eV": 0.23, "magnetic_order_without_4f_moments": "antiferromagnetic"}, "run_times": {"this_property": ["Our DFT code, HSE06 single point with band energies, 2 runs (28 atoms, 18 k-points, spin-polarised): 7.3 min (bands at 5 k-points) and 11 min (bands at 4 k-points) on 16 vCPUs."]}}